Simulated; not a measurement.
{"material": "Pm-3n V₃Sn(111) on I4/mmm Pt₂Si(101)", "family": "joints between two conductors", "design": {"substrate": "Pt2Si", "film": "V3Sn", "fit": 1}, "method": "One abrupt interface between two stoichiometric slabs in vacuum, at 0 K, with the film strained to the substrate. Indices are on the axes of each space group's standard setting. Each crystal was relaxed beforehand in r²SCAN+rVV10 in VASP. The learned potential PET-MAD ranked its faces and endings, and with D3 chose the arrangement, and but for magnetic metals and some other magnets set the film's thinning and inner displacements and each slab's far face, which DFT holds as they are. r²SCAN+rVV10 in our DFT code (PAW, 480 eV, dipole correction) relaxed up to 6 Å on each side of the interface, and the same atoms of each slab alone, for up to three pairs of endings. The values are those of the pair with the highest work of separation less the cost of its two cuts, which is the potential's less what the bare slabs gain in DFT.", "check_against_measurements": {"summary": "The works were compared with published values for 30 pairs. The 6 pairs of solid elements, whose values rest on estimated surface energies, were 0.27 J/m² off (root mean square), but the 24 of a metal on a carbide, nitride or boride, mostly measured as liquid drops and then raised by 28% (the median by which the solid metals' calculated surface energies exceed their liquids' measured surface tensions), were 1.3 J/m² too high on average, and their differences hardly beat predicting none (1.15 against 1.26 J/m²). The work functions of 41 faces, nearly all of elements, were 0.31 eV off, and 0.11 eV too low on average. Works between other compounds, and the distance, are unchecked. About a fifth of the library was added after this comparison: most of its magnets, ordered alloys and semimetals, every crystal of over 24 atoms, and those with Pr, Nd or a noble gas.", "properties": {"work of separation": {"bar": "missed, with an error in a change of 1.18 J/m², against a bar of 0.45 and 1.44 for predicting no change", "least_change_taken_as_resolved": "1.45 J/m²"}, "contact potential": {"bar": "missed, with an error in a change of 0.41 eV, against a bar of 0.30 and 0.82 for predicting no change", "least_change_taken_as_resolved": "0.45 eV"}}}, "warnings": ["Nothing tests how far the two crystals would react in time, or whether this interface could be grown. Other faces, endings or oxygen contents can give very different values."], "substrate": {"formula": "Pt2Si", "space_group": "I4/mmm", "lattice_lengths_A": [3.938, 3.938, 5.954], "face": "(101)", "cells_in_the_ending": 1, "outer_planes_before_relaxing": "Pt, Si at 0.8 Å, Pt at 1.6 Å", "on_the_relaxed_bare_face": "each element's outermost atom lies at a depth of 0.0 Å for Pt and 0.5 Å for Si", "bare_work_function_eV": 5.04}, "film": {"formula": "V3Sn", "space_group": "Pm-3n", "lattice_lengths_A": [4.928, 4.928, 4.928], "face": "(111)", "cells_in_the_ending": 1, "outer_planes_before_relaxing": "V₃, Sn at 0.7 Å, V₃ at 1.4 Å, Sn at 2.1 Å", "on_the_relaxed_bare_face": "each element's outermost atom lies at a depth of 0.0 Å for V and 0.3 Å for Sn", "note": "The lattice lengths are the unstrained crystal's, and the bare levels the strained film's.", "bare_work_function_eV": 4.03}, "fit": "1 cell of V₃Sn(111) on 3 of Pt₂Si(101), with [1-10] along [1-3-1], in 42.2 Å² and 72 atoms; the film is strained by +2.4% and −2.1% in the plane and +0.1% along its normal", "values": {"work_of_separation_J_per_m2": 4.19, "shortest_distance_across_A": 2.53, "contact_potential_eV": -1.01}, "standard_errors": {}, "definitions": {"work_of_separation_J_per_m2": "The energy to part the interface into two relaxed slabs, with the film still strained.", "shortest_distance_across_A": "The shortest distance between an atom of the substrate and one of the film.", "contact_potential_eV": "The film's work function less the substrate's, on the bare faces that join."}, "search": ["the learned potential PET-MAD, with D3's dispersion, relaxed 32 placings of 2 pairs of endings, and has a work of separation of 4.62 J/m² for this one", "Pt₂Si ends, before relaxing and in one cell of its face, in Pt, Si at 0.8 Å, Pt at 1.6 Å", "V₃Sn ends, before relaxing and in one cell of its face, in V₃, Sn at 0.7 Å, V₃ at 1.4 Å, Sn at 2.1 Å"], "other_endings": ["in the same DFT with V₃Sn ending in Sn, V₃ at 0.7 Å, Sn at 1.4 Å, V₃ at 2.1 Å, which ranks 1.01 J/m² behind: contact potential −0.66 eV and work of separation 3.26 J/m², with a bare work function of 4.38 eV for V₃Sn and V–Pt nearest across (its joined cell's furthest atom, of Sn, moved 0.31 Å)"], "bonding": "shortest distance across 2.53 Å (V–Si, the film's atom first); contacts within 1.17 times their covalent radii and 0.7 Å of both atoms' shortest: V–Si 21.3 per nm² at 2.53–2.97 Å, V–Pt 35.6 per nm² at 2.58–3.19 Å, Sn–Pt 2.4 per nm² at 2.58 Å", "structure": {"cell_A": [[5.907, 3.569, 0.0], [-5.907, 3.569, 0.0], [0.0, 0.0, 38.4]], "symbols": "Pt Si Pt Pt Si Pt Pt Si Pt Pt Si Pt Pt Si Pt Pt Si Pt Pt Si Pt Pt Si Pt Pt Si Pt Pt Si Pt Pt Si Pt Pt Si Pt Sn V V V Sn V V V Sn V V V Sn V V V Sn V V V Sn V V V Sn V V V Sn V V V Sn V V V", "substrate_atoms": 36, "positions_from_the_learned_potential_A": [[-0.0, 5.16, 7.01], [1.97, 3.95, 7.49], [-3.94, 2.79, 8.45], [1.97, 3.99, 10.03], [-3.94, 2.77, 10.86], [-0.0, 5.12, 11.66], [-3.94, 2.64, 13.31], [0.03, 5.0, 14.13], [2.05, 3.78, 14.9], [0.06, 4.59, 16.52], [-1.91, 3.91, 17.8], [-3.93, 2.65, 17.58], [1.97, 1.59, 7.01], [-1.97, 3.95, 7.49], [3.94, 2.79, 8.45], [-1.97, 3.99, 10.03], [3.94, 2.77, 10.86], [1.97, 1.55, 11.66], [3.94, 2.64, 13.31], [1.92, 1.43, 14.14], [-2.01, 3.89, 14.86], [1.58, 1.6, 16.54], [-0.0, 0.42, 17.92], [3.96, 2.75, 17.13], [-1.97, 1.59, 7.01], [-0.0, 0.38, 7.49], [-0.0, 2.79, 8.45], [-0.0, 0.42, 10.03], [-0.0, 2.77, 10.86], [-1.97, 1.55, 11.66], [-0.0, 2.64, 13.31], [-1.95, 1.46, 14.17], [-0.04, 0.13, 14.93], [-1.56, 1.82, 16.54], [1.92, 3.8, 17.81], [-0.0, 2.71, 18.79], [0.13, 2.75, 31.39], [-2.43, 1.86, 30.37], [-3.84, 4.38, 30.34], [0.71, 5.39, 30.38], [4.06, 2.73, 30.0], [-1.44, 3.56, 29.22], [0.22, 0.93, 29.22], [1.56, 3.75, 29.19], [-3.83, 2.71, 28.23], [-0.45, 5.36, 27.76], [4.09, 4.45, 27.79], [2.59, 1.82, 27.8], [0.1, 2.73, 27.07], [-5.37, 3.68, 26.29], [2.07, 4.47, 26.27], [-2.32, 3.69, 26.25], [4.02, 2.73, 25.64], [1.55, 1.8, 24.91], [0.08, 4.5, 24.92], [-1.39, 1.8, 24.94], [-3.86, 2.73, 24.19], [2.51, 3.66, 23.54], [-1.89, 4.52, 23.53], [5.49, 3.68, 23.5], [0.05, 2.74, 22.81], [-2.35, 1.77, 22.09], [-3.91, 4.57, 22.13], [0.49, 5.33, 22.14], [3.98, 2.72, 21.45], [-1.4, 3.74, 20.68], [-0.08, 0.96, 20.69], [1.57, 3.58, 20.65], [-3.93, 2.76, 20.19], [-0.48, 5.49, 19.28], [3.8, 4.44, 19.32], [2.58, 1.77, 19.31]], "relaxed_positions_A": [[-0.0, 5.16, 7.01], [1.97, 3.95, 7.49], [-3.94, 2.79, 8.45], [1.97, 3.99, 10.03], [-3.94, 2.77, 10.86], [0.0, 5.12, 11.66], [-3.94, 2.64, 13.31], [0.03, 5.0, 14.14], [2.05, 3.8, 14.92], [0.07, 4.65, 16.52], [-1.9, 3.9, 17.77], [-3.94, 2.67, 17.7], [1.97, 1.59, 7.01], [-1.97, 3.95, 7.49], [3.94, 2.79, 8.45], [-1.97, 3.99, 10.03], [3.94, 2.77, 10.86], [1.97, 1.55, 11.66], [3.94, 2.64, 13.31], [1.92, 1.43, 14.14], [-2.01, 3.9, 14.89], [1.63, 1.58, 16.53], [-0.01, 0.44, 17.89], [3.97, 2.74, 17.23], [-1.97, 1.59, 7.01], [-0.0, 0.38, 7.49], [-0.0, 2.79, 8.45], [-0.0, 0.42, 10.03], [-0.0, 2.77, 10.86], [-1.97, 1.55, 11.66], [0.0, 2.64, 13.31], [-1.95, 1.46, 14.15], [-0.04, 0.17, 14.93], [-1.66, 1.77, 16.53], [1.91, 3.82, 17.8], [-0.0, 2.69, 18.78], [0.12, 2.74, 31.47], [-2.44, 1.85, 30.45], [-3.84, 4.37, 30.42], [0.71, 5.37, 30.46], [4.05, 2.71, 30.09], [-1.44, 3.55, 29.3], [0.21, 0.92, 29.3], [1.55, 3.74, 29.27], [-3.83, 2.7, 28.31], [-0.45, 5.35, 27.84], [4.08, 4.44, 27.87], [2.59, 1.81, 27.88], [0.1, 2.71, 27.15], [-5.38, 3.67, 26.37], [2.06, 4.46, 26.35], [-2.33, 3.68, 26.33], [4.01, 2.71, 25.72], [1.54, 1.79, 24.99], [0.08, 4.48, 25.0], [-1.4, 1.78, 25.02], [-3.87, 2.71, 24.26], [2.5, 3.63, 23.62], [-1.89, 4.5, 23.6], [5.47, 3.67, 23.57], [0.05, 2.72, 22.87], [-2.34, 1.75, 22.16], [-3.92, 4.56, 22.19], [0.47, 5.3, 22.21], [3.97, 2.7, 21.52], [-1.4, 3.72, 20.69], [-0.09, 0.94, 20.71], [1.55, 3.55, 20.68], [-3.93, 2.72, 20.28], [-0.48, 5.51, 19.34], [3.8, 4.4, 19.38], [2.59, 1.74, 19.37]], "largest_force_eV_per_A": 0.028}, "run_times": ["structure search with the learned potential PET-MAD and D3 (72 atoms): 202 s on 16 vCPUs (AMD EPYC).", "r²SCAN+rVV10 relaxation of a slab in our DFT code, 5 runs (36 to 72 atoms): 73 to 340 s each on 16 vCPUs (AMD EPYC).", "r²SCAN+rVV10 single point of a slab in our DFT code, 5 runs (36 to 72 atoms): 41 to 151 s each on 16 vCPUs (AMD EPYC)."]}